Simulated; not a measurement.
{"formula": "Ba3InZr2O9", "space_group": "P-3m1", "property": "orbital make-up of the electronic states", "method": {"name": "r²SCAN, with Löwdin's projections of the states", "program": "our DFT code", "known_error": "In our tests on 61 crystals, our DFT code and VASP agreed within 0.05 eV on a centre and 1 point on a share nine times in ten, but another choice of orbitals often changes a share by 10 to 60% of itself, and typically moves a centre by 0.1 eV, or by 0.3 for an early metal's d and 0.7 for a metal's p."}, "notes": ["Our DFT code projects the states on free atoms' orbitals, made orthogonal by Löwdin's method, and our own script averages over energy, so counts and shares are approximate.", "A shell's centre is the mean energy of the middle 80% of its filled states, over all its element's atoms, and its marks are the means around their 10% and 90% points. Its count includes its share of the bonds, so a formally empty shell has one too.", "What a shell has below the lowest energy that is counted, as in the 2s bands of N, O and F, is left out, so its count can be short.", "Energies are from the Fermi level, and states are counted down to −12 eV, or −17 for Ba 5p and In 5s. A shell may have gaps between its marks, so its centre is a mean and needn't be a level. Weight in a distant band can pull a mark far out, and the centre too.", "Densities of states are of both spins, and are converged to about 5%, except beside narrow peaks and in dips. Those at the Fermi level are averaged over about 0.1 eV, so beside a steep edge they take in its tail.", "The rest of the states lies in shells that aren't named, such as most elements' outer s, or in no orbital, as between the atoms. Most metals' empty p shells aren't projected on, so their neighbours' counts and shares take in part of that weight.", "The empty d shell of Ba is projected on for the shares, and not for the counts.", "The d shell of Ba is wide enough to take in part of the neighbours' states, so its weight at the Fermi level can be too high.", "These states are calculated without spin–orbit coupling, which would split Ba 5p and In 5p.", "The remaining notes are on the crystal's structure and ground state.", "r²SCAN can give a metal moments that are too large, or that the real one lacks, and can choose the wrong order."], "caution": "The crystal's structure or ground state is in some doubt; see the notes after the results.", "structure": {"cell": {"a": 5.969, "c": 7.325}, "sites": [["Ba", "1a", 0, 0, 0], ["Ba", "2d", "1/3", "2/3", 0.3382], ["In", "1b", 0, 0, 0.5], ["Zr", "2d", "1/3", "2/3", 0.8329], ["O", "3e", 0.5, 0, 0], ["O", "6i", 0.1695, 0.8305, 0.6709]], "relaxed_in": "r²SCAN", "starting_structure": "a calculated one from the Alexandria database"}, "values": {"filled_shells": {"Ba 5p": {"electrons_per_atom": 5.9, "centre_eV": -10.53, "lower_mark_eV": -10.7, "upper_mark_eV": -10.0}, "In 5s": {"electrons_per_atom": 0.5, "centre_eV": -4.73, "lower_mark_eV": -8.4, "upper_mark_eV": -3.8}, "In 5p": {"electrons_per_atom": 0.7, "centre_eV": -2.85, "lower_mark_eV": -5.6, "upper_mark_eV": -1.3}, "Zr 4d": {"electrons_per_atom": 1.9, "centre_eV": -2.55, "lower_mark_eV": -4.5, "upper_mark_eV": -1.4}, "O 2p": {"electrons_per_atom": 5.1, "centre_eV": -1.49, "lower_mark_eV": -3.3, "upper_mark_eV": -0.3}}, "states_at_the_fermi_level_per_eV_per_atom": 0.49, "mean_states_per_eV_per_atom_in_ranges_from_the_fermi_level": {"−1.5 to 0 eV": 1.2, "−0.3 to 0 eV": 1.0, "0 to 0.3 eV": 0.23, "0 to 1.5 eV": 0.045}, "shares_at_the_fermi_level_percent": {"O 2p": 96, "Ba 5d": 1, "the rest": 3}, "states_at_the_fermi_level_per_eV_per_atom_of_its_element": {"Ba 5d": 0.033, "In 5s": 0.001, "In 5p": 0.009, "Zr 4d": 0.011, "O 2p": 0.77}}, "ground_state": {"method": "r²SCAN", "program": "our DFT code", "energy_above_hull_meV_per_atom": 45, "magnetic_order": "ferromagnetic", "kind_of_order_is_decided_in_this_method": false}, "notes_on_the_results": {"notes": ["Within 1.5 eV of the Fermi level the density of states, per eV and atom and averaged over about 0.1 eV, is highest (1.41) at −1.05 eV. It stays above half of that from −1.58 to −0.08 eV, which reaches beyond those 1.5 eV. Within 1.5 eV of the Fermi level it is lowest (0.000) at the upper end of that range.", "The remaining notes are on the crystal's structure and ground state.", "The magnetic order is undecided, since the lowest states are too close to rank with confidence.", "The ground state's Fermi level lies about 0.2 eV below a gap of about 4.6 eV, with 1 hole between them for every 15 atoms. The crystal's carriers and moments are those of holes in its anions' p bands. A functional without exact exchange spreads such holes too far, and so can a hybrid on the same symmetric structure. A real crystal would probably trap them, on single anions or in bonds between two, and not be a magnetic metal."]}, "run_times": {"this_property": ["Our DFT code, r²SCAN single point with density of states, 2 runs (15 atoms, 245 k-points, 1,521-point k-mesh for the density of states, spin-polarised): 40 to 57 s each on 16 vCPUs (AMD EPYC).", "Of these, the runs added for the analysis of the shells (methods run: r²SCAN) used 15 vCPU-minutes.", "Of these, the runs added for the analysis of the Fermi level (methods run: r²SCAN) used 11 vCPU-minutes.", "A calculation may also rest on runs that weren't added for it."]}}